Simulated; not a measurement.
{"formula": "YH3", "space_group": "P-3c1", "property": "electric field gradients and quadrupole couplings", "method": {"name": "r²SCAN", "program": "dft", "known_error": "In our tests on 74 crystals, 83 quadrupole couplings of various elements lay typically 10% from the measured ones, and within 25% four times in five, though small ones can be far off."}, "notes": ["The gradients are for atoms at rest. Vzz is the tensor's principal value of largest size. A coupling is the size of eQVzz/h, for the isotope's tabulated quadrupole moment Q (Stone, IAEA, INDC(NDS)-0833, 2021). A site's number counts its element's sites in the structure's order.", "Our tests had no ²H."], "caution": "Some of these results are doubtful; see the notes after them.", "values": {"sites": {"Y": {"Vzz_1e21_V_per_m2": 3.73, "asymmetry": 0.16}, "H1": {"Vzz_1e21_V_per_m2": -0.6, "asymmetry": 0.0, "Vzz_axis": "along c", "isotope": "2H", "quadrupole_coupling_size_MHz": 0.041, "highest_NQR_line_MHz": 0.031}, "H2": {"Vzz_1e21_V_per_m2": -0.55, "asymmetry": 0.0, "Vzz_axis": "along c", "isotope": "2H", "quadrupole_coupling_size_MHz": 0.038, "highest_NQR_line_MHz": 0.029}, "H3": {"Vzz_1e21_V_per_m2": -0.21, "asymmetry": 0.82, "Vzz_axis": "at 67° to the line to its nearest atom, an H", "isotope": "2H", "quadrupole_coupling_size_MHz": 0.015, "highest_NQR_line_MHz": 0.014}}}, "structure": {"cell": {"a": 6.333, "c": 6.608}, "sites": [["Y", "6f", 0.3374, 0, 0.25], ["H", "2a", 0, 0, 0.25], ["H", "4d", "1/3", "2/3", 0.1887], ["H", "12g", 0.0315, 0.3526, 0.9091]], "relaxed_in": "r²SCAN", "starting_structure": "a measured one, of the deuterated compound, from the Crystallography Open Database"}, "ground_state": {"method": "r²SCAN", "program": "dft", "energy_above_hull_meV_per_atom": 0, "magnetic_order": "none"}, "notes_on_the_results": {"notes": ["Where the asymmetry is near 1, Vzz's sign and axis say little.", "The remaining notes are on the crystal's structure and ground state.", "In r²SCAN, a gap as narrow as this crystal's is often half the real one, or less."]}, "run_times": {"this_property": ["r²SCAN single point with electric field gradients, 2 runs (24 atoms): 5 s (10×10×10 k-mesh) and 5 s (486 k-points) on 16 vCPUs (AMD EPYC)."]}}